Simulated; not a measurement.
{"property": "capture of carriers at a defect's level", "host": "4H-SiC", "formula": "SiC", "space_group": "P6_3mc", "defect": "Ge on a site of Si next to an interstitial H", "symbol": "Ge_Si–H_i", "level": "(0/-1)", "lies_on": "the quasi-cubic site of Si", "series": ["Capture at the levels of Ge_Si–H_i in 4H-SiC", "Capture at the (0/-1) level of Ge_Si in 4H-SiC, alone and with a neighbouring defect", "Capture at the (0/-1) level of H_i in 4H-SiC, alone and with a neighbouring defect"], "method": "Every value is calculated by DFT, and not measured, in our plane-wave PAW DFT code. Each is under its method's name: the screened hybrid HSE06; DD-r²SCAN, which is r²SCAN with a share of 1/ε∞ = 0.151 of unscreened exact exchange; the middle-range hybrid HISS; or plain r²SCAN, whose gap is too narrow. The cell has 160 sites, on r²SCAN's lattice, with a shifted 2×2×2 k-mesh and smooth cutoffs centred on 480 eV (HSE06 and HISS) and 510 eV (DD-r²SCAN and r²SCAN). Each charge's start came from a search of many sites, shapes and spins in r²SCAN and HSE06, on an earlier build. HSE06 relaxed those starts. To find two states that a downhill path joins, one charge's structure is then given the other charge and relaxed. Each method relaxed both states at those spins, and followed each along the line through the minima, with closed shells kept unpolarised. Lower electronic states were searched for at both minima's structures, and not at the other points. The points take a looser SCF tolerance than the default, which moved a test's energy by under 0.2 meV. Where the carrier leaves its orbital on the defect, the difference of the two curves is extended as a straight line. Levels have Kumagai and Oba's correction (Phys. Rev. B 89, 195205), and count from that method's own band edges. The ions beyond the cell are added, as a second vibration that a point charge displaces, to the relaxation energies, Huang–Rhys factors, light, barriers and cross-sections. Cross-sections follow Alkauskas, Yan and Van de Walle (Phys. Rev. B 90, 075202), on each method's anharmonic curves. All take HSE06's electron–phonon coupling with the bands within 26 meV of the edge, uncorrected for the cell's charge, and a point charge's Sommerfeld factor at HSE06's harmonic mean mass. That analysis is by our own code. There is no spin–orbit coupling, dispersion term, vibrational entropy or narrowing of the gap by vibrations.", "lab_check": {"result": "This kind missed most of the marks that were set before it was compared with measurements. Only its levels passed. The figures are HSE06's, mostly for Si, Ge and GaN, and no gate oxide or silicon nitride was checked.", "levels": "Passed in HSE06 and DD-r²SCAN, and missed in the other two. 55 of 57 were found, and missed by 0.13 eV on average (10% of the gap), and by up to 0.67. DD-r²SCAN's missed by 0.13, HISS's by 0.18 and r²SCAN's by 0.28. Differences within a host missed by 0.14 eV, which is 90% of their mean size, though those over 0.2 eV had the right sign in 93% of pairs. The only three in oxides (Ga₂O₃ and ZnO) were all about 0.4 eV too shallow (34 to 71% of their depth). HSE06's gaps of GaN and AlN are 8% too narrow, and the other hybrids' 5 to 16% too wide. Oxides' gaps may be further off.", "relaxation_energies": "Missed. 20 were too large by 0.17 eV on average (53% of the measured mean), as an offset and not a factor, and the other hybrids' were larger still. In GaN about 0.07 eV of that comes from how the measured ones are defined. Changes within a host were good to 28%, and those over 0.1 eV had the right sign in 96% of pairs. Ten phonon energies were 37% too low, largely as they leave out the ions beyond the cell.", "light": "Missed. All 16 energies were too low, by 0.45 eV on average (17%; DD-r²SCAN's missed by 12% and HISS's by 11%) and by up to 1.3 in ZnO, though changes over 0.2 eV within a host all had the right sign. Ten widths in GaN were within 11% on average, but their order was unreliable.", "cross_sections": "Missed badly. 30 of 44 got a value. The 16 that release under three times their relaxation energy were off by a median factor of 10, and by up to 10⁵. The other 14 were off by a median factor of about 6,000, and by up to 10¹⁰ or more, nearly all too low, as were all 7 at attractive centres.", "barriers": "Missed. The cross-sections' own had a value for only 11, which missed by 0.02 eV on average, or as much as their size. Of the 16 classical barriers on the curves, 8 were under 0.1 eV, and the rest were 0.12 to 2.3 eV. So a high barrier or a small cross-section here doesn't show that the real capture is slow."}, "known_error": "A random sample, of 69 levels of 25 defects, was repeated in HSE06 in a cell about twice as large, at one k-point. In gaps over 2 eV the levels moved by 0.3% of the gap on average, the relaxation energies by 1.5% of their mean and the barriers by 5% of theirs. In narrower gaps those were 1.3%, 7% and 27%, the last mostly in a few cases. Cross-sections typically moved under twofold, but at worst by over 10⁵ (in Ge). By the later, fuller set of those repeats, about one in nine distances between the minima, and one in seven Huang–Rhys factors, moved by 10% or more. Searching 26 crossings in all coordinates changed their barriers by about 20% of their mean, and lowered 5 by over 0.1 eV. In a small cell, VASP's HSE06 repeated 172 sums of the two relaxation energies to 0.3% of their mean in the wider gaps, and to 0.5% in the narrower. In one more it ended in another electronic state, and was 55% higher. A barrier that rests on an extended curve is rough. Searching 61 defects again, with three times the random moves, found a lower state at 7 of their 183 stable charges (4%).", "definitions": "Q is the mass-weighted distance along the straight line from the higher charge's minimum (x = 0) to the lower's (x = 1). A charge's relaxation energy is its energy at the other's structure above its own minimum. Its phonon energy is from the cell's curvature along Q about that minimum, and its Huang–Rhys factor counts the phonons in its relaxation. A barrier on the curves is the least classical energy at which the two states meet, with the carrier at its band's edge. Tunnelling or a crossing off the line can make a real activation energy far lower, and a repulsive centre's field adds to it. Marcus's is (released − λ)²/4λ, for the mean relaxation energy λ, where the two are within twofold. A capture is inverted if it releases more than the final charge's relaxation energy. Light's energies are vertical ones, between the level and that band's edge. They're given where they lie in the gap and both charges keep the carrier on the defect, and don't show that it glows. A width is at half height, for a Gaussian. It takes one vibration along the line for all those in the cell, and so is narrower than they would give wherever soft and stiff ones both take part. A cross-section is for direct capture by many phonons alone, into one final structure, and is the coefficient over √(3kT/m), with the density-of-states mass. It leaves out capture through excited or hydrogen-like states, other vibrations, Auger capture and light, so a real one can be far larger. The carrier is taken to be in its band, though many oxides trap holes by themselves. A host's atom between the sites, with an empty site beside it, has sometimes just swung aside by about 1 Å, with its bonds whole. A small v is a vacancy.", "notes_with_values_in_HSE06_unless_they_name_another_method": ["Some of these results are doubtful; see the notes after them."], "band_gap_eV": {"HSE06": 3.14, "DD-r²SCAN": 3.5, "HISS": 3.68, "r²SCAN": 2.61}, "level_above_valence_band_eV": {"HSE06": 1.22, "DD-r²SCAN": 1.34, "HISS": 1.49, "r²SCAN": 0.83}, "distance_between_the_minima_u½Å": {"HSE06": 1.1, "DD-r²SCAN": 1.12, "HISS": 1.15, "r²SCAN": 1.06}, "longest_move_of_an_atom_Å": {"HSE06": 0.18, "DD-r²SCAN": 0.15, "HISS": 0.2, "r²SCAN": 0.11}, "part_of_each_relaxation_energy_from_ions_beyond_the_cell_eV": 0.09, "states": [{"charge": 0, "net_spin_μB": 1, "structure_in_HSE06": "One H lies between the sites, with 3 Si at 1.93 to 1.95 Å and 6 C at 2.10 to 2.31 Å. One Ge lies on a 4-fold site of Si, with 4 C at 1.95 to 1.96 Å and 1 H at 2.50 Å. Those two atoms are 2.50 Å apart.", "relaxation_energy_eV": {"HSE06": 0.64, "DD-r²SCAN": 0.65, "HISS": 0.75, "r²SCAN": 0.55}, "phonon_energy_meV": {"HSE06": 62, "DD-r²SCAN": 62, "HISS": 65, "r²SCAN": 59}, "Huang_Rhys_factor": {"HSE06": 9.5, "DD-r²SCAN": 9.8, "HISS": 11.0, "r²SCAN": 8.5}}, {"charge": -1, "net_spin_μB": 0, "structure_in_HSE06": "One H lies between the sites, with 3 Si at 1.77 to 1.78 Å. One Ge lies on a 4-fold site of Si, with 4 C at 1.95 to 1.96 Å. Those two atoms are 2.61 Å apart.", "relaxation_energy_eV": {"HSE06": 0.7, "DD-r²SCAN": 0.72, "HISS": 0.83, "r²SCAN": 0.6}, "phonon_energy_meV": {"HSE06": 69, "DD-r²SCAN": 68, "HISS": 72, "r²SCAN": 65}, "Huang_Rhys_factor": {"HSE06": 9.7, "DD-r²SCAN": 10.0, "HISS": 11.0, "r²SCAN": 8.7}}], "electron_capture": {"reaction": "Ge_Si–H_i(0) + e⁻ → Ge_Si–H_i(-1)", "centre": "neutral", "energy_released_eV": {"HSE06": 1.92, "DD-r²SCAN": 2.16, "HISS": 2.19, "r²SCAN": 1.77}, "Marcus's_barrier_eV": {"HSE06": 0.58, "DD-r²SCAN": 0.8, "HISS": 0.63, "r²SCAN": 0.63}, "emitted_light_eV": {"HSE06": 1.22, "DD-r²SCAN": 1.45, "HISS": 1.37, "r²SCAN": 1.17}, "its_width_at_0_K_eV": {"HSE06": 0.52, "DD-r²SCAN": 0.52, "HISS": 0.57, "r²SCAN": 0.48}, "absorbed_light_that_frees_the_carrier_eV": {"HSE06": 2.56, "DD-r²SCAN": 2.81, "HISS": 2.94, "r²SCAN": 2.32}, "direct_multiphonon_cross_section_at_300_K_cm²": {"HSE06": 5.9e-19, "DD-r²SCAN": 2.3e-20, "HISS": 2.5e-19, "r²SCAN": 4e-19}, "its_range_among_the_hybrids_in_decades": 1.4, "in_HSE06": {"coupling_eV_per_u½Å": 0.058, "coupling_taken_at": "Ge_Si–H_i(-1)", "Sommerfeld_factor_at_300_K": 1.0, "coefficient_at_300_K_cm³_per_s": 1.2e-11, "cross_section_cm²": {"150 K": 4.4e-19, "450 K": 1.3e-18}, "its_activation_energy_near_300_K_eV": 0.03}}, "hole_capture": {"reaction": "Ge_Si–H_i(-1) + h⁺ → Ge_Si–H_i(0)", "centre": "attractive", "energy_released_eV": {"HSE06": 1.22, "DD-r²SCAN": 1.34, "HISS": 1.49, "r²SCAN": 0.83}, "barrier_rests_on_an_extended_curve_in": "DD-r²SCAN, HISS and r²SCAN", "barrier_on_the_curves_eV": {"r²SCAN": 0.05}, "Marcus's_barrier_eV": {"HSE06": 0.11, "DD-r²SCAN": 0.16, "HISS": 0.16, "r²SCAN": 0.03}, "emitted_light_eV": {"HSE06": 0.58, "DD-r²SCAN": 0.69, "HISS": 0.74, "r²SCAN": 0.29}, "its_width_at_0_K_eV": {"DD-r²SCAN": 0.47, "HISS": 0.51}, "absorbed_light_that_frees_the_carrier_eV": {"HSE06": 1.92, "DD-r²SCAN": 2.06, "HISS": 2.32, "r²SCAN": 1.43}, "doubts_on_the_cross_section": "An attractive centre often captures much faster through its hydrogen-like states.", "direct_multiphonon_cross_section_at_300_K_cm²": {"HSE06": 1.3e-17, "DD-r²SCAN": 4.4e-18, "HISS": 4.2e-18, "r²SCAN": 1e-16}, "its_range_among_the_hybrids_in_decades": 0.5, "in_HSE06": {"coupling_eV_per_u½Å": 0.002, "coupling_taken_at": "Ge_Si–H_i(0)", "Sommerfeld_factor_at_300_K": 13.0, "coefficient_at_300_K_cm³_per_s": 1.1e-10, "cross_section_cm²": {"150 K": 2.1e-17, "450 K": 1.1e-17}, "its_activation_energy_near_300_K_eV": -0.01}}, "agreement_between_methods": {"the_level_lies": {"in the gap's lower half": "HSE06, DD-r²SCAN, HISS and r²SCAN"}, "the_lower_barrier_on_the_curves_is": {"the hole's": "HSE06, DD-r²SCAN, HISS and r²SCAN"}, "the_electron's_capture_is": {"inverted": "HSE06, DD-r²SCAN, HISS and r²SCAN"}, "the_hole's_capture_is": {"inverted": "HSE06, DD-r²SCAN, HISS and r²SCAN"}, "range_of_λ_among_the_hybrids_as_percent_of_its_mean": 16}, "atoms_in_HSE06": {"orbital_that_takes_the_carrier": "By Löwdin's projections at x = 0.5 and one k-point, which can make like atoms differ, it has 40% on H1 (mostly s), 5% on C8 (mostly p), 5% on C6 (mostly p) and 5% on C7 (mostly p), and 4% on the half of the atoms that is furthest from the defect.", "bonds_and_near_distances_that_change_most_Å_from_0_to_-1": ["Si1–H1 1.933 → 1.768", "Si1–C9 1.895 → 1.967", "Si3–C11 1.892 → 1.961", "Si2–C10 1.892 → 1.961", "C6–Si5 1.886 → 1.859", "C6–Si4 1.883 → 1.857"], "columns": "atom | place at x = 0, in Å from the defect's middle | move to x = 1, in Å | moments at x = 0 and 1, in μB | Bader charges likewise", "nearest_atoms": ["Ge1 | -0.78 -0.45 0.87 | 0.01 0.01 -0.01 | 0.02 0.00 | 1.61 1.60", "H1 | 0.78 0.45 -0.87 | -0.01 0.00 -0.18 | 0.28 0.00 | -0.14 -0.72", "Si1 | 2.30 1.33 -1.67 | -0.09 -0.05 0.03 | 0.06 0.00 | 2.83 2.85", "Si2 | 0.78 -1.32 -1.68 | 0.00 0.10 0.03 | 0.06 0.00 | 2.84 2.85", "Si3 | -0.76 1.34 -1.68 | 0.08 -0.05 0.03 | 0.06 0.00 | 2.84 2.85", "C1 | -2.36 -1.36 0.21 | 0.00 0.00 -0.01 | 0.00 0.00 | -2.55 -2.56", "C2 | -0.77 -0.44 2.82 | 0.00 0.00 0.00 | 0.00 0.00 | -2.56 -2.58", "C3 | -0.77 1.40 0.22 | -0.01 0.01 0.01 | 0.04 0.00 | -2.52 -2.54", "C4 | 0.82 -1.37 0.22 | 0.00 -0.01 0.02 | 0.04 0.00 | -2.52 -2.54", "C5 | 2.31 1.34 0.24 | 0.01 0.01 0.02 | 0.04 0.00 | -2.81 -2.84", "C6 | -0.79 -0.45 -2.30 | -0.04 -0.02 -0.03 | 0.04 0.00 | -2.83 -2.85", "C7 | 2.33 -0.45 -2.32 | 0.03 -0.02 -0.03 | 0.04 0.00 | -2.84 -2.86", "C8 | 0.77 2.24 -2.32 | 0.00 0.04 -0.03 | 0.04 0.00 | -2.84 -2.86", "Si4 | -2.32 -1.34 -1.68 | -0.01 0.00 -0.01 | 0.01 0.00 | 2.86 2.87", "Si5 | -0.77 -0.45 -4.19 | -0.01 -0.01 0.00 | 0.01 0.00 | 2.86 2.87", "C9 | 3.85 2.22 -2.29 | -0.03 -0.01 0.01 | 0.01 0.00 | -2.85 -2.84", "C10 | 0.77 -3.11 -2.30 | 0.00 0.03 0.01 | 0.01 0.00 | -2.86 -2.85", "C11 | -2.31 2.22 -2.30 | 0.03 -0.01 0.01 | 0.01 0.00 | -2.86 -2.85"]}, "curves_in_HSE06": {"columns": "x | Q in u½Å | the cell's energy in eV above its own minimum, of Ge_Si–H_i(0) | of Ge_Si–H_i(-1). Brackets mark a point that the curve leaves out, as one charge's electrons are changing their state there or before it, and a dash one that wasn't obtained.", "points": ["-2.14 | -2.34 | 2.602 | 4.937", "-1.57 | -1.72 | 1.401 | 3.471", "-1.03 | -1.13 | 0.602 | 2.282", "-0.50 | -0.55 | 0.142 | 1.318", "0.00 | 0.00 | 0.000 | 0.616", "0.25 | 0.27 | 0.035 | 0.356", "0.50 | 0.55 | 0.138 | 0.162", "0.75 | 0.82 | 0.310 | 0.042", "1.00 | 1.10 | 0.547 | 0.000", "1.46 | 1.60 | 1.158 | 0.151", "1.91 | 2.10 | (1.720) | 0.613", "2.36 | 2.59 | – | 1.411", "2.83 | 3.10 | – | 2.608"]}, "host_crystal": {"primitive_cell_Å": ["3.0779 0.0000 0.0000", "-1.5390 2.6655 0.0000", "0.0000 0.0000 10.0772"], "supercell_matrix": [[0, 4, 0], [2, -1, -1], [-5, -2, 0]], "nearest_image_Å": 12.3, "means_over_directions_in_r²SCAN": {"optical_permittivity": 6.64, "static_permittivity": 10.0, "mean_longitudinal_optical_phonon_meV": 121}, "masses_of_one_band_and_valley_in_HSE06": {"electron": {"density_of_states": 0.35, "harmonic_mean": 0.34}, "hole": {"density_of_states": 1.6, "harmonic_mean": 0.68}}}, "notes_on_the_results": {"notes_with_values_in_HSE06_unless_they_name_another_method": ["Ge_Si–H_i(0) is never the lowest charge (a negative U), by at least 0.59 eV: +1 and -1 are equal at 1.81 eV from the valence band's edge, though their lowest states and its own aren't all on one kind of site.", "In the search for starts this pair at -1 lay above its separated parts at every Fermi level, so there it isn't bound, and would last only while they can't move."]}, "run_times": ["HSE06 relaxation and search for lower electronic states in our DFT code, 3 runs (161 atoms): 242 to 609 s each on 32 vCPUs (AMD EPYC).", "HSE06 in our DFT code: both charges' relaxations, the points of both curves, and the searches for lower electronic states (161 atoms): 182 s on one H100.", "HSE06 relaxation of the perfect supercell, and band edges in the primitive cell, in our DFT code (160 atoms): 14 s on one H200.", "HSE06 electron–phonon couplings with the band edges in our DFT code (161 atoms): 137 s on one H100.", "DD-r²SCAN in our DFT code: both charges' relaxations, the points of both curves, and the searches for lower electronic states (161 atoms): 245 s on one H100.", "DD-r²SCAN relaxation of the perfect supercell, and band edges in the primitive cell, in our DFT code (160 atoms): 15 s on one H200.", "HISS in our DFT code: both charges' relaxations, the points of both curves, and the searches for lower electronic states (161 atoms): 213 s on one H100.", "HISS relaxation of the perfect supercell, and band edges in the primitive cell, in our DFT code (160 atoms): 38 s on one H200.", "r²SCAN in our DFT code: both charges' relaxations, the points of both curves, and the searches for lower electronic states (161 atoms): 1,215 s on 32 vCPUs (AMD EPYC 9755).", "r²SCAN relaxation of the perfect supercell, and band edges in the primitive cell, in our DFT code (160 atoms): 17 s on 32 vCPUs (AMD EPYC)."]}